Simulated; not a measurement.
{"formula": "LiNbO2", "space_group": "R3m", "property": "infrared spectrum", "method": {"name": "r²SCAN, from the harmonic vibrations at Γ and the Born charges", "program": "dft", "known_error": "In our tests of r²SCAN on 200 measured infrared and Raman lines of 41 crystals, half of the frequencies were within 1.6% and nine in ten within 7%, soft ones worst, but no intensity was compared with a measurement."}, "notes": ["By symmetry, the optical modes are 3A1 + 3E, seen in both Raman and infrared spectra.", "Only a few kinds of bond are examined in naming a mode's motion, so it may also stretch others.", "The lines are at their harmonic, transverse frequencies. Stability away from Γ wasn't calculated. Intensities are areas, averaged over directions and for a mole of the formula as it's written. A relative one has the largest as 100. Brackets give the direction of the field that is absorbed. Only the main shares of the kinetic energy are given.", "The remaining notes are on the crystal's structure and ground state.", "The gap in r²SCAN is typically 20 to 30% too narrow, by our tests."], "values": {"infrared_active_lines": 6, "strongest_line_cm-1": 448, "its_intensity_km_per_mol": 1076, "total_intensity_km_per_mol": 2060, "highest_polar_longitudinal_frequency_cm-1": 729, "lines": [{"frequency_cm-1": 190, "symmetry": "E (⊥ c)", "relative_intensity": 21, "raman_active": true, "kinetic_energy": "Li 93%", "motion": "stretches Li–O"}, {"frequency_cm-1": 419, "symmetry": "E (⊥ c)", "relative_intensity": 0, "raman_active": true, "kinetic_energy": "O 99%"}, {"frequency_cm-1": 444, "symmetry": "A1 (∥ c)", "relative_intensity": 60, "raman_active": true, "kinetic_energy": "Li 86%", "motion": "stretches Li–O"}, {"frequency_cm-1": 448, "symmetry": "E (⊥ c)", "relative_intensity": 100, "raman_active": true, "kinetic_energy": "O 76%, Nb 23%", "motion": "stretches Nb–O"}, {"frequency_cm-1": 635, "symmetry": "A1 (∥ c)", "relative_intensity": 7, "raman_active": true, "kinetic_energy": "O 82%", "motion": "stretches Nb–O"}, {"frequency_cm-1": 637, "symmetry": "A1 (∥ c)", "relative_intensity": 3, "raman_active": true, "kinetic_energy": "O 80%", "motion": "stretches Nb–O"}]}, "structure": {"cell": {"a": 2.896, "c": 15.904}, "sites": [["Li", "3a", 0, 0, 0], ["Nb", "3a", 0, 0, 0.1717], ["O", "3a", 0, 0, 0.4216], ["O", "3a", 0, 0, 0.5889]], "relaxed_in": "r²SCAN", "starting_structure": "a calculated one from the Alexandria database"}, "ground_state": {"method": "r²SCAN", "program": "dft", "energy_above_hull_meV_per_atom": 26, "magnetic_order": "none"}, "notes_on_the_results": {"notes": ["The Born charges, as means over directions and each element's atoms, are 1.28 for Li, 2.27 for Nb and −1.77 for O. A line's dipole needn't follow from the mean Born charges, since their principal values run from 1.06 to 1.73 for Li and from 1.48 to 2.66 for Nb.", "The remaining notes are on the crystal's structure and ground state.", "The crystal lies 26 meV per atom above another structure of this formula, a measured one (COD 1008671) in space group P6_3/mmc."]}, "run_times": {"this_property": ["r²SCAN DFPT Γ-point phonons, permittivity and Born charges with their ground state (4 atoms, 400 k-points, further k-points of its own for the field's response): 21 s on 4 vCPUs (AMD EPYC)."]}}